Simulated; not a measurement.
{"formula": "NbNi2Zn", "space_group": "Fm-3m", "property": "Bader charges", "method": {"name": "r²SCAN, with Bader's analysis of the density", "program": "our DFT code", "known_error": "In our tests on over 100 crystals, our DFT code's and VASP's mean charges of an element differed by 0.01 e in the median, and by about 0.3 e at most, in perchlorates, where our DFT code's match a calculation with all the electrons."}, "notes": ["A Bader charge is not an oxidation state: in a salt it's usually smaller, and in an alloy it also counts how the atoms share the space.", "Our own script averages the atoms' charges, and gives any maximum of the density on a bond between two like atoms of a non-metal or metalloid to those atoms.", "Electrons between the atoms, as in an electride, count as an atom's unless the density has a maximum there."], "values": {"mean_charges_e": {"Nb": 1.19, "Ni": -0.61, "Zn": 0.03}, "mean_basin_volumes_Å3": {"Nb": 13.2, "Ni": 13.2, "Zn": 12.1}}, "structure": {"cell": {"a": 5.912}, "sites": [["Nb", "4a", 0, 0, 0], ["Ni", "8c", 0.25, 0.25, 0.25], ["Zn", "4b", 0.5, 0.5, 0.5]], "relaxed_in": "r²SCAN", "starting_structure": "a calculated one from the Alexandria database"}, "ground_state": {"method": "r²SCAN", "program": "our DFT code", "energy_above_hull_meV_per_atom": 33, "magnetic_order": "none"}, "run_times": {"this_property": ["Our DFT code, r²SCAN single point with Bader charges (4 atoms, 16×16×16 k-mesh): 14 s on 4 vCPUs (AMD EPYC)."]}}